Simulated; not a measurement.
{"formula": "CuMg(SeO4)2", "space_group": "P2_1/c", "property": "altermagnetism and spin splitting", "method": {"name": "r²SCAN+U (U = 3 eV on Cu)", "program": "dft", "known_error": "Its classing of a given order agreed with a second analysis for all 137 antiferromagnets in our tests, and r²SCAN overstated the largest splitting by 40% in the one metal that we set against photoemission (Yang et al., arXiv:2405.12575)."}, "notes": ["These values belong to the calculated collinear order, which may well not be the real one, and another order would have others.", "A mean splitting is over a k-mesh with points where symmetry allows no splitting, which in our tests made it typically 5% too low, and can hide most of a small one.", "The remaining notes are on the crystal's structure and ground state.", "In our tests on ten oxides and oxychlorides of divalent Cu, the gap in r²SCAN with a U missed measured ones by 0.4 eV on average, and was from 1.0 too narrow to 0.4 too wide.", "r²SCAN+U can choose the wrong magnetic order, or give one to a crystal that really has none."], "caution": "Some of these results are doubtful; see the notes after them.", "values": {"is_altermagnet": true, "largest_spin_moment_within_a_sphere_μB": 0.74, "wave_type": "d", "mean_splitting_in_the_top_1_eV_of_filled_states_eV": 0.018, "mean_splitting_in_the_bottom_1_eV_of_empty_states_eV": 0.003, "largest_splitting_in_those_filled_states_eV": 0.113, "is_clearly_below_other_sorts_of_order": false, "best_other_order_less_best_altermagnet_meV_per_magnetic_atom": 0.0}, "structure": {"cell": {"a": 5.01, "b": 8.857, "c": 8.077, "beta": 122.76}, "sites": [["Cu", "2a", 0, 0, 0], ["Mg", "2d", 0.5, 0, 0.5], ["Se", "4e", 0.1886, 0.1833, 0.7274], ["O", "4e", 0.1497, 0.6346, 0.9667], ["O", "4e", 0.1798, 0.1276, 0.2447], ["O", "4e", 0.2486, 0.1216, 0.937], ["O", "4e", 0.4874, 0.1281, 0.714]], "relaxed_in": "r²SCAN+U (U = 3 eV on Cu)", "starting_structure": "a guess, made by putting other elements into another crystal's structure, and relaxing or resizing it with learned potentials"}, "ground_state": {"method": "r²SCAN+U", "program": "dft", "energy_above_hull_meV_per_atom": 0, "magnetic_order": "antiferromagnetic"}, "notes_on_the_results": {"notes": ["In the calculated order, spins are parallel out to 5.01 Å, and opposed in all of the Cu–Cu pairs at 5.99 Å and in all at 6.25 Å. The real crystal's pattern can be another.", "It is an altermagnet, of d-wave type. No translation or inversion takes one spin's atoms to the other's, but a twofold screw rotation does. So the two spins' bands are split, with a sign that changes across two surfaces through Γ. Of the orders that were searched, the best that isn't an altermagnet lies within 0.5 meV per Cu of it, which is too close to rank. That compares the best order of each sort on the structure and k-points of the search's rougher runs, and so leaves out what each gains by relaxing. An order that alternates from cell to cell is no altermagnet. For each of the 7 distinct ways to double the cell, the one that is most like this order was also run, with no atom moved from this order's own relaxed structure. The lowest of those, which alternates across the (100) planes, lies within 0.5 meV per Cu of it, which is too close to rank. The energy that is given for the best other order counts the lowest of the doubled cells too.", "The splittings leave out spin–orbit coupling, and are between each band and the same band of the other spin at its k-point. The largest splitting found in the top 1 eV of the filled states is 0.11 eV, between −0.42 and −0.30 eV from the valence top, at a point near k = (0.4, 0.28, −0.54). Bands are paired in order of energy, which understates a splitting where they cross. Here k is in the reciprocal axes of the conventional cell."]}, "run_times": {"this_property": ["r²SCAN+U single point, 8 runs (spin-polarised): from 28 s (24 atoms, 96 k-points) to 44 s (48 atoms, 48 k-points) on 16 vCPUs (AMD EPYC), summing to 5.2 min."]}}